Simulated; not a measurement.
{"formula": "HfTiCoRh", "space_group": "F-43m", "property": "Bader charges", "method": {"name": "r²SCAN, with Bader's analysis of the density", "program": "our DFT code", "known_error": "In our tests on over 100 crystals, our DFT code's and VASP's mean charges of an element differed by 0.01 e in the median, and by about 0.3 e at most, in perchlorates, where our DFT code's match a calculation with all the electrons."}, "notes": ["A Bader charge is not an oxidation state: in a salt it's usually smaller, and in an alloy it also counts how the atoms share the space.", "Our own script averages the atoms' charges, and gives any maximum of the density on a bond between two like atoms of a non-metal or metalloid to those atoms.", "Electrons between the atoms, as in an electride, count as an atom's unless the density has a maximum there.", "The values leave out spin–orbit coupling.", "The remaining notes are on the crystal's structure and ground state.", "r²SCAN puts the magnetic metals Cr, Fe and Co too low in energy beside many of their compounds, so one that has been made can seem unstable, most of all where that element is among its competing phases.", "r²SCAN can give a metal moments that are too large, or that the real one lacks, and can choose the wrong order."], "values": {"mean_charges_e": {"Hf": 1.52, "Ti": 1.38, "Co": -0.95, "Rh": -1.95}, "mean_basin_volumes_Å3": {"Hf": 13.2, "Ti": 10.2, "Co": 16.4, "Rh": 22.2}}, "structure": {"cell": {"a": 6.281}, "sites": [["Hf", "4a", 0, 0, 0], ["Ti", "4b", 0.5, 0.5, 0.5], ["Co", "4c", 0.25, 0.25, 0.25], ["Rh", "4d", 0.75, 0.75, 0.75]], "relaxed_in": "r²SCAN", "starting_structure": "a calculated one from the Alexandria database"}, "ground_state": {"method": "r²SCAN", "program": "our DFT code", "energy_above_hull_meV_per_atom": 97, "magnetic_order": "ferromagnetic"}, "run_times": {"this_property": ["Our DFT code, r²SCAN single point with Bader charges (4 atoms, 16×16×16 k-mesh, spin-polarised): 95 s on 4 vCPUs (Intel Xeon)."]}}